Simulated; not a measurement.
{"formula": "Na3As", "space_group": "P6_3/mmc", "property": "point defect", "of": {"defect": "C on As's site"}, "method": {"name": "r²SCAN supercell at one k-point, searched from several starting structures in PBEsol, corrected for its size, and set against HSE06's band edges", "program": "VASP 6.6.1, with our DFT code for the band edges and the permittivity, and pydefect 0.10.1 for the correction", "known_error": "Twenty-four acceptors' levels were 0.26 eV from measured ones on average, and mostly too deep; formation energies were 0.5 eV off for Schottky and Frenkel pairs, nearly all in halides, and a like calculation of neutral oxygen vacancies was 0.8 eV off."}, "notes": ["Charges from +3 to −1 were calculated, in a supercell of 48 atoms whose images lie 10.1 Å apart. There, at one mean-value k-point, away from Γ, VASP relaxed 20 defect structures with PBEsol, and then, with r²SCAN, the best at each charge that the defect held. A relaxation stops, often at its first step in the second functional, once it is predicted to gain under 4 meV more in the first or 8 meV in the second, and that gain is counted. One that runs out of steps may have up to 50 meV left. The size correction (after Kumagai and Oba) uses a static permittivity of 12.2 to 13.4 by axis.", "Aligned by the mean electrostatic potential, HSE06's valence-band top lies 0.23 eV below r²SCAN's, and its conduction-band bottom 0.19 eV below r²SCAN's, whose gap is 0.69 eV with the supercell's settings. Unless it is said below, a deep level stays put while those edges move, so its depth changes by that edge's shift."], "caution": "Some of these results are doubtful; see the notes after them.", "structure": {"cell": {"a": 5.04, "c": 8.976}, "sites": [["Na", "2b", 0, 0, 0.25], ["Na", "4f", "1/3", "2/3", 0.5808], ["As", "2c", "1/3", "2/3", 0.25]], "relaxed_in": "r²SCAN", "starting_structure": "a calculated one from the Materials Project"}, "values": {"host_band_gap_eV": 0.74, "stable_charges": [2, 1, 0], "transition_levels": [{"charges": "+2/+1", "above_valence_band_eV": 0.53, "below_conduction_band_eV": 0.21}, {"charges": "+1/0", "above_valence_band_eV": 0.69, "below_conduction_band_eV": 0.05}], "formation_energy_with_fermi_level_at_valence_band_top_eV": {"+3": 2.93, "+2": 2.72, "+1": 3.25, "0": 3.94, "-1": 5.27}, "formation_energy_with_fermi_level_in_mid_gap_eV": 3.47, "growth_for_these_energies": {"favours_the_defect": "most", "chemical_potentials_from_elements_at_0_K_eV": {"C": 0.0, "As": -2.21}, "in_equilibrium_with": ["elemental C", "elemental Na"]}, "unpaired_electrons": {"+2": 1, "+1": 2, "0": 1}}, "ground_state": {"method": "r²SCAN", "program": "our DFT code", "energy_above_hull_meV_per_atom": 0, "magnetic_order": "none"}, "notes_on_the_results": {"notes": ["At a charge of 0, with one unpaired electron and 79% of the atoms' spin on one C, it has 9 Na at 2.60 to 3.47 Å, where As had 11 Na at 2.91 to 3.28 Å (of which 2 Na are now 3.49 to 3.57 Å away). At a charge of +1, with two unpaired electrons and 83% of the atoms' spin on one C, it has 8 Na at 2.67 to 3.48 Å, where As had 11 Na at 2.91 to 3.28 Å (of which 3 Na are now 3.58 to 3.67 Å away). At a charge of +2, with one unpaired electron and 67% of the atoms' spin on one C, it has 1 As at 1.84 Å and 3 Na at 2.50 to 2.56 Å, where As had 11 Na at 2.91 to 3.28 Å (of which 8 Na are now 3.77 to 5.96 Å away), and lies 4.1 Å off the site, and one As atom has moved 0.7 Å towards the defect's site.", "At a charge of +1 at least one starting structure didn't settle, or rearranged the whole cell, and is left out.", "The charge +1 is stable by only 0.08 eV, which is within this method's error, so it may not be stable at all. Each charge's spin was chosen at a k-point that splits degenerate levels, and in PBEsol unless another came close there, so a higher one may be the true one. At a charge of +2 it has moved so far that it is really an interstitial beside a vacancy. Only the nearest neighbours are listed, so longer bonds may be left out.", "The remaining notes are on the crystal's structure and ground state.", "At its size, the gap in r²SCAN is typically 20 to 40% too narrow, by our tests, and can be under half the real one."]}, "run_times": {"this_property": ["Our DFT code, r²SCAN single point (8 atoms, 75 k-points): 5 s on 4 vCPUs (Intel Xeon).", "Our DFT code, HSE06 single point with band energies (8 atoms, 81 k-points, bands at 1 k-point): 29 s on 16 vCPUs (Intel Xeon).", "Our DFT code, r²SCAN single point with band energies (8 atoms, 144 k-points, bands at 4 k-points): 8 s on 4 vCPUs (Intel Xeon).", "Our DFT code, r²SCAN DFPT Γ-point phonons, permittivity and Born charges with their ground state (8 atoms, 320 k-points, further k-points of its own for the field's response): 54 s on 16 vCPUs (Intel Xeon).", "pydefect, finite-size charge corrections, 24 runs: 2 to 3 s each on 4 vCPUs, summing to 52 s.", "Its runs, timed or not, include those on the perfect crystal, and any on an element, but not those behind its hull of competing phases."]}}